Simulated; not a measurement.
{"series": "HCOOH* → COOH* + H* on Mo(110)", "what_changes": "the layer that covers the face", "about": "These values are gathered from the members' own records, and the series may have further members that aren't given here. A pair of members is compared in the methods that have both. The methods disagree on it if two put it in opposite orders, each by more than any stated margin, and it's otherwise too close to tell if one is within that margin. Signs are counted likewise. A percentage is null where the mean size is within the margin. Agreement between methods doesn't show that they're right.", "quantities": [{"quantity": "the top above the free molecule, in eV", "methods_and_checks": ["Plane-wave PAW DFT. rev-vdW-DF2 made the structures and vibrations, from starts that learned potentials proposed, and r²SCAN+rVV10, optB88-vdW and RPBE are single points on those structures. optB88-vdW is close kin to rev-vdW-DF2, so their agreement shows little. RPBE has no dispersion, so it binds large fragments too weakly, to the slab and to each other. A star marks what is adsorbed. Energies are electronic, with no zero-point energy unless they say so. PET-MAD ran with D3 dispersion. A covered cell keeps its whole layer, and no barrier to getting through that is counted. Against 15 barriers of small molecules on Ru, Rh, Ir and NiAl, derived from measurements (three are those of functionals that match molecular beams, one of them RPBE), the mean absolute error was 0.41 eV (46% of the mean size) in rev-vdW-DF2, 0.50 (55%) in r²SCAN+rVV10, 0.35 (39%) in optB88-vdW and 0.16 (18%) in RPBE. On average rev-vdW-DF2 put the 7 from the gas 0.56 eV (77%) too low, the 5 splittings on the surface 0.29 eV (31%) too low and the 3 recombinations 0.28 eV (22%) too high. In rev-vdW-DF2, 29 differences between them of over 0.2 eV (0.87 on average) were 58% off, and 86% had the right sign. So rev-vdW-DF2 missed our pass mark (0.2 eV and 25%, with differences under 50% off and 85% right in sign). RPBE met it. Trends between faces are barely tested. No measured case had a halogen, a precursor or a large ligand, or was on Mo or a silicide. That check is of clean faces. Among spectators only two values were checked, water's binding among O on Ru and CO's barrier to burning among O on Rh (with 0.44 of a layer, against the measured 0.5), and the mean absolute error was 0.18 eV (20% of the mean size) in rev-vdW-DF2, 0.33 (37%) in r²SCAN+rVV10, 0.18 (21%) in optB88-vdW and 0.27 (30%) in RPBE. These are too few for a pass."], "members": [{"member": "none", "rev-vdW-DF2": -1.27, "r²SCAN+rVV10": -1.53, "optB88-vdW": -1.23, "RPBE": -0.38}, {"member": "PhMe*, 2 in the cell, or 1.1 a nm² (PhMe is toluene, C7H8)", "note": "Its own record lists doubts.", "rev-vdW-DF2": -1.32, "r²SCAN+rVV10": -1.57, "optB88-vdW": -1.28}, {"member": "(CH3)3CN*, 3 in the cell, or 1.7 a nm²", "note": "Its own record lists doubts.", "rev-vdW-DF2": -1.38, "r²SCAN+rVV10": -1.64, "optB88-vdW": -1.35, "RPBE": -0.44}, {"member": "C6H6*, 3 in the cell, or 1.7 a nm² (C6H6 is benzene, C6H6)", "note": "Its own record lists doubts.", "rev-vdW-DF2": -1.34, "r²SCAN+rVV10": -1.57, "optB88-vdW": -1.31, "RPBE": -0.36}, {"member": "PhEt*, 3 in the cell, or 1.7 a nm² (PhEt is ethylbenzene, C8H10)", "note": "Its own record lists doubts.", "rev-vdW-DF2": -1.27, "r²SCAN+rVV10": -1.53, "optB88-vdW": -1.23, "RPBE": -0.24}, {"member": "CH2CHCHCH2*, 2 in the cell, or 1.8 a nm²", "note": "Its own record lists doubts. ", "rev-vdW-DF2": -1.3, "r²SCAN+rVV10": -1.56, "optB88-vdW": -1.26, "RPBE": -0.34}, {"member": "(Cp)*, 4 in the cell, or 2.3 a nm² (Cp is cyclopentadienyl, C5H5)", "note": "Its own record lists doubts.", "rev-vdW-DF2": -1.32, "r²SCAN+rVV10": -1.56, "optB88-vdW": -1.3, "RPBE": -0.14}, {"member": "(EtCp)*, 4 in the cell, or 2.3 a nm² (EtCp is ethylcyclopentadienyl, C7H9)", "note": "Its own record lists doubts.", "rev-vdW-DF2": -1.08, "r²SCAN+rVV10": -1.37, "optB88-vdW": -1.05, "RPBE": 0.26}, {"member": "acac*, 4 in the cell, or 2.3 a nm² (acac is acetylacetonate, C5H7O2)", "note": "The saddle's mode hardly changes the reacting C–H distance, so it's mainly another motion, such as a turn, a slide or an approach to the slab. Its own record lists doubts. ", "rev-vdW-DF2": -1.02, "r²SCAN+rVV10": -1.21, "optB88-vdW": -1.03, "RPBE": 0.15}, {"member": "CH2CHCH2*, 3 in the cell, or 2.7 a nm²", "note": "Its own record lists doubts.", "rev-vdW-DF2": -1.13, "r²SCAN+rVV10": -1.38, "optB88-vdW": -1.13, "RPBE": -0.07}, {"member": "N(CH3)2*, 3 in the cell, or 2.7 a nm²", "note": "Its own record lists doubts.", "rev-vdW-DF2": -1.26, "r²SCAN+rVV10": -1.52, "optB88-vdW": -1.22, "RPBE": -0.22}, {"member": "(CH3)3CN*, 5 in the cell, or 2.9 a nm²", "note": "Its own record lists doubts.", "rev-vdW-DF2": -1.1, "r²SCAN+rVV10": -1.34, "optB88-vdW": -1.1, "RPBE": 0.13}, {"member": "PF3*, 4 in the cell, or 3.6 a nm²", "note": "Its own record lists doubts.", "rev-vdW-DF2": -1.41, "r²SCAN+rVV10": -1.61, "optB88-vdW": -1.38, "RPBE": -0.44}, {"member": "N(CH3)2*, 5 in the cell, or 4.5 a nm²", "note": "Its own record lists doubts. ", "rev-vdW-DF2": -0.72, "r²SCAN+rVV10": -0.95, "optB88-vdW": -0.72, "RPBE": 0.68}, {"member": "Br*, 6 in the cell, or 5.3 a nm²", "note": "Its own record lists doubts. ", "rev-vdW-DF2": -0.64, "r²SCAN+rVV10": -0.83, "optB88-vdW": -0.6, "RPBE": 0.44}, {"member": "Cl*, 6 in the cell, or 5.3 a nm²", "note": "Its own record lists doubts. ", "rev-vdW-DF2": -0.69, "r²SCAN+rVV10": -0.94, "optB88-vdW": -0.64, "RPBE": 0.29}, {"member": "I*, 6 in the cell, or 5.3 a nm²", "note": "Its own record lists doubts. ", "rev-vdW-DF2": -0.49, "r²SCAN+rVV10": -0.68, "optB88-vdW": -0.41, "RPBE": 0.7}, {"member": "O*, 7 in the cell, or 6.2 a nm²", "note": "Its own record lists doubts. ", "rev-vdW-DF2": -0.84, "r²SCAN+rVV10": -1.05, "optB88-vdW": -0.75, "RPBE": 0.17}, {"member": "CO*, 8 in the cell, or 7.1 a nm²", "note": "Its own record lists doubts.", "rev-vdW-DF2": -1.0, "r²SCAN+rVV10": -1.16, "optB88-vdW": -1.14, "RPBE": -0.16}, {"member": "F*, 8 in the cell, or 7.1 a nm²", "note": "Its own record lists doubts. ", "rev-vdW-DF2": -0.84, "r²SCAN+rVV10": -1.39, "optB88-vdW": -0.74, "RPBE": 0.41}, {"member": "Cl*, 10 in the cell, or 8.9 a nm²", "note": "Its own record lists doubts. ", "rev-vdW-DF2": 0.94, "r²SCAN+rVV10": 0.74, "optB88-vdW": 1.04, "RPBE": 2.31}, {"member": "CO*, 12 in the cell, or 10.7 a nm²", "note": "Its own record lists doubts.", "rev-vdW-DF2": 0.16, "r²SCAN+rVV10": -0.14, "optB88-vdW": 0.34, "RPBE": 1.84}, {"member": "F*, 12 in the cell, or 10.7 a nm²", "note": "Its own record lists doubts. ", "rev-vdW-DF2": -0.95, "r²SCAN+rVV10": -1.24, "optB88-vdW": -0.89}, {"member": "O*, 12 in the cell, or 10.7 a nm²", "note": "Its own record lists doubts. ", "r²SCAN+rVV10": -0.62, "optB88-vdW": -0.33, "RPBE": 0.64}]}]}